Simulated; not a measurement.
{"formula": "Cs2Sn2Se2S", "space_group": "C2/m", "property": "band gap", "method": {"name": "HSE06, without phonons or spin–orbit coupling, but for the values that name the coupling", "program": "dft", "known_error": "In our tests on 27 semiconductors to which it gave under 1 eV, HSE06 missed the measured gap by 0.2 eV on average."}, "notes": ["HSE06's band edges were sought on its k-mesh, at points where the ground state's bands lie at or near their edges, and where its own levels pointed to a narrower gap. So a place that symmetry doesn't fix is usually taken from those bands, and is only rough.", "The change that spin–orbit coupling makes to the gap is from HSE06 made self-consistent with it.", "Coordinates of k are in the reciprocal axes of the conventional cell."], "structure": {"cell": {"a": 13.968, "b": 4.073, "c": 10.198, "beta": 124.18}, "sites": [["Cs", "4i", 0.457, 0, 0.686], ["Sn", "4i", 0.2153, 0, 0.1093], ["Se", "4i", 0.1978, 0, 0.6748], ["S", "2a", 0, 0, 0]], "relaxed_in": "r²SCAN+rVV10", "starting_structure": "a calculated one from the Alexandria database"}, "values": {"band_gap_eV": 0.86, "gap_type": "indirect", "valence_top_at": "near k = (0, 0.1, 0)", "conduction_bottom_at": "zone-boundary point k = (0.5, 0.5, −0.5)", "least_direct_gap_eV": 1.01, "least_direct_gap_at": "Γ", "band_gap_with_spin_orbit_eV": 0.85, "least_direct_gap_with_spin_orbit_eV": 0.98}, "ground_state": {"method": "r²SCAN+rVV10", "program": "dft", "energy_above_hull_meV_per_atom": 38, "band_gap_eV": 0.65, "band_gap_with_spin_orbit_eV": 0.64, "magnetic_order": "none"}, "run_times": {"this_property": ["HSE06 single point with band energies, 2 runs (7 atoms): 13 s (24 k-points, bands at 2 k-points) and 35 s (81 k-points, bands at 7 k-points) on 16 vCPUs (Intel Xeon).", "HSE06+SOC single point with band energies (7 atoms, 24 k-points, bands at 2 k-points): 2.0 min on 16 vCPUs (Intel Xeon).", "Together these used 45 vCPU-minutes."]}}